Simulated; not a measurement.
{"subject": "Diffusion of one Ni adatom at a close-packed step of Ni(100)", "series": ["Adatoms at a close-packed step of Ni(100), in which the adatom changes", "Ni adatoms at a close-packed step of metals' fcc (100) faces, in which the substrate's metal changes", "Metals' own adatoms at a close-packed step of metals' fcc (100) faces, in which the metal changes"], "substrate": "The cell has Ni₈₀ and one adatom, in 10.05 × 11.51 Å at 84°, and is 23.3 Å high. It was cut from the fcc crystal (a = 3.554 Å in RPBE), with close-packed rows along x, and its lowest 40 atoms are held. The slab is the vicinal (9 1 1) face, whose straight steps have no kinks and lie only four or five rows apart. In RPBE the slab's moments of over 0.3 μB are all parallel. The clean slab was relaxed in each semilocal method, also from one random shake, which found nothing lower by over 0.02 eV. No other reconstruction was tried, whatever the real face does.", "method": {"RPBE": "Plane-wave PAW in the DFT code, with a cutoff of 420 eV (the middle of a smooth one), 3 × 3 k-points centred on Γ, Gaussian smearing of 0.15 eV extrapolated to zero, and a dipole correction. Spin is collinear, with a free moment. Each site and saddle is converged to 0.03 eV/Å on DFT's own forces, and each saddle's DFT curvature along its path is negative or nearly zero, unless a doubt says otherwise. Forces had an SCF tolerance of 1e-6 eV an atom, which is looser than the default. Each energy had the default, and the program's search for lower electronic states. In a magnetic slab that search keeps the order of the slab's moments.", "r²SCAN+rVV10": "Converged in the same way at its own lattice constant (-2.5%), with a cutoff of 510 eV. Its points began at RPBE's, and it had no search of its own for other sites or paths.", "search": "The learned potential PET-OMat-S v1.0.0, corrected to this case's 37 RPBE points, proposed the structures. From 18 unlike places it found 4 sites and traced 6 paths between sites, and 1 exchange with one surface atom, of which DFT followed the lowest if it came within about 0.6 eV of the hops. Every energy here is DFT's, but which sites a saddle joins, and the stability of each point in other directions, rest on that corrected potential.", "left_out": "The energies have no zero-point or thermal part, and no spin–orbit coupling. The cell is neutral, and the surface has no defects but those named."}, "known_errors": ["Against 5 measured barriers along steps, r²SCAN+rVV10's median error is 35% (0.27 eV), and against 10 measured Ehrlich–Schwoebel barriers it is 0.15 eV (120% of their mean size), with 0.68 eV the worst. PBEsol's are 39% and 136%, and RPBE's 30% and 98%. Always guessing the median measured value would err by 18% and 0.05 eV (44%), so both miss our marks. It was noticed afterwards that one measured descent probably counts from a trap at the step's brink. Counted so, r²SCAN+rVV10's median error falls to 0.10 eV (85%), which still misses. Real steps have kinks, at which descent can be easier. On flat faces, mostly of metals, r²SCAN+rVV10's barriers have a median error of 26% against 87 measurements, which misses our mark of 20%.", "Against 26 measured adsorption energies of metal atoms, nearly all on metals, r²SCAN+rVV10's median error is 26% (0.53 eV; always guessing the measured median gives 15%), and it binds too strongly in 21. That misses our mark of 10%.", "A harder search from other starts, begun on another potential, was made for 7 random cases of this sort (1 slower one had not ended, and may do worse). It changed none of 27 barriers by over 0.03 eV, and 1 more had a value in only one of the searches. Rearranged structures are only met by chance, and it met one over 0.1 eV below the usual search's lowest in none of those cases.", "In 4 random cases at steps, one more layer with a finer k-mesh and more vacuum changed barriers by a mean of 0.02 eV (4% of their mean size) and at most 0.05 eV, and adsorption energies by a mean of 0.01 eV (1% or less of their mean size) and at most 0.01 eV. It changed one case's Ehrlich–Schwoebel barriers by more, from +0.09 to -0.06 eV by a hop, and from -0.07 to -0.16 by exchange. Wider terraces weren't tried. "], "meanings": "An adsorption energy is from the clean slab and the free atom, and is negative where the atom binds. The terrace's hop runs along the step, between the first and second rows behind the edge's own. A barrier for descending counts from the lowest site at the brink, or from the terrace's if the brink has none. An Ehrlich–Schwoebel barrier is the descent's saddle less that of the terrace's hop. In an exchange the adatom takes the place of an atom of the edge, and pushes it out to the step's foot. Exchange on the terrace and along the foot isn't covered, though on some (100) faces it is the terrace's easier move.", "energies_eV": {"barrier for hopping on the terrace": {"RPBE": 0.713, "r²SCAN+rVV10": 0.741}, "barrier for hopping along the step's foot": {"RPBE": 0.404, "r²SCAN+rVV10": 0.515}, "barrier for descending by a hop": {"RPBE": 0.97, "r²SCAN+rVV10": 1.211}, "Ehrlich–Schwoebel barrier, by a hop": {"RPBE": 0.268, "r²SCAN+rVV10": 0.57}, "barrier for descending by exchange": {"RPBE": 0.816, "r²SCAN+rVV10": 0.884}, "Ehrlich–Schwoebel barrier, by exchange": {"RPBE": 0.113, "r²SCAN+rVV10": 0.242}, "energy at the step's foot, from the terrace": {"RPBE": -0.352, "r²SCAN+rVV10": -0.385}, "adsorption energy at the step's foot": {"RPBE": -3.874, "r²SCAN+rVV10": -4.54}}, "rates_per_second": {"about": "At 25, 100, 250 and 400 °C, for crossing one copy of that saddle from the site that its barrier counts from, by transition-state theory with no tunnelling or recrossing. Every method takes RPBE's prefactors, which treat the adatom alone, on a held slab, as a quantum harmonic oscillator. The prefactors haven't been checked against measurements, and an error of 0.1 eV in a barrier changes a rate 49-fold at 25 °C and 5.6-fold at 400 °C.", "hopping on the terrace": {"prefactor": "3.5e12, 3.5e12, 3.5e12, 3.5e12 (from vibrations of 4.0, 4.0 and 5.7 THz at the site, and 4.2 and 6.1 THz across the saddle)", "RPBE": "3.1e0, 8.3e2, 4.8e5, 1.6e7", "r²SCAN+rVV10": "1.1e0, 3.5e2, 2.6e5, 1.0e7"}, "hopping along the step's foot": {"prefactor": "4.6e12, 4.6e12, 4.6e12, 4.6e12 (from vibrations of 3.9, 4.4 and 5.7 THz at the site, and 3.5 and 6.1 THz across the saddle)", "RPBE": "6.9e5, 1.6e7, 5.9e8, 4.3e9", "r²SCAN+rVV10": "9.1e3, 5.1e5, 5.0e7, 6.3e8"}, "descending by a hop": {"prefactor": "4.0e12, 4.0e12, 4.0e12, 4.0e12 (from vibrations of 3.9, 4.0 and 5.7 THz at the site, and 3.8 and 6.0 THz across the saddle)", "RPBE": "1.6e-4, 3.2e-1, 1.8e3, 2.2e5", "r²SCAN+rVV10": "1.4e-8, 1.8e-4, 8.5e0, 3.4e3"}, "descending by exchange": {"prefactor": "3.5e12, 3.5e12, 3.5e12, 3.5e12 (assumed to be that for hopping on the terrace, so these rates may be tenfold off or more)", "RPBE": "5.7e-2, 3.4e1, 4.9e4, 2.7e6", "r²SCAN+rVV10": "4.0e-3, 4.1e0, 1.1e4, 8.5e5"}}, "sites_and_saddles_in_RPBE": {"terrace site": {"nearest_neighbours_A": "1 Ni at 2.36, 3 Ni at 2.37", "distance_beyond_the_edge's_row_A": -3.71, "height_over_the_edge's_row_A": 1.63, "most_displaced_atom_of_the_slab": "Ni, by 0.05 Å", "adatom's_Bader_charge_e": 0.01, "adatom's_Hirshfeld_moment_muB_along_the_top_layer's": 0.91, "change_in_the_work_function_eV": -0.2, "atoms_around_the_adatom_A": "Ni 0.00 0.00 0.00; Ni 1.27 1.47 -1.34; Ni -1.28 1.48 -1.34; Ni 1.27 -1.03 -1.71; Ni -1.28 -1.03 -1.71; Ni 0.00 0.48 -3.25; Ni 2.51 0.48 -3.26; Ni 0.00 -1.99 -3.63; Ni -2.52 0.48 -3.26; Ni 0.00 2.97 -2.89"}, "saddle on the terrace": {"energy_over_the_terrace_site_eV": 0.713, "nearest_neighbours_A": "2 Ni at 2.24", "distance_beyond_the_edge's_row_A": -3.71, "height_over_the_edge's_row_A": 1.82, "most_displaced_atom_of_the_slab": "Ni, by 0.09 Å", "adatom's_Bader_charge_e": 0.05, "adatom's_Hirshfeld_moment_muB_along_the_top_layer's": 0.91, "change_in_the_work_function_eV": -0.26, "adatom's_rough_share_of_the_motion_along_the_path": 0.95, "atoms_around_the_adatom_A": "Ni 0.00 0.00 0.00; Ni 0.00 1.59 -1.58; Ni 0.00 -1.05 -1.98; Ni -2.49 -0.98 -1.89; Ni 2.49 1.49 -1.52; Ni -2.49 1.49 -1.52; Ni 2.49 -0.98 -1.89; Ni 1.26 0.52 -3.45; Ni -1.26 0.52 -3.45; Ni 0.00 3.98 -1.24; Ni 0.00 -3.47 -2.33"}, "site at the brink": {"energy_over_the_terrace_site_eV": 0.011, "nearest_neighbours_A": "1 Ni at 2.36, 3 Ni at 2.37", "distance_beyond_the_edge's_row_A": -1.21, "height_over_the_edge's_row_A": 1.61, "most_displaced_atom_of_the_slab": "Ni, by 0.05 Å", "adatom's_Bader_charge_e": -0.01, "adatom's_Hirshfeld_moment_muB_along_the_top_layer's": 0.88, "change_in_the_work_function_eV": -0.2, "atoms_around_the_adatom_A": "Ni 0.00 0.00 0.00; Ni -1.28 -1.03 -1.70; Ni 1.28 -1.03 -1.70; Ni 1.28 1.45 -1.38; Ni -1.27 1.46 -1.38; Ni 0.00 0.50 -3.24; Ni 0.00 3.02 -2.80; Ni 0.00 -1.99 -3.62; Ni -2.52 0.51 -3.25; Ni 2.52 0.51 -3.25"}, "saddle of the descent by a hop": {"energy_over_the_terrace_site_eV": 0.981, "nearest_neighbours_A": "2 Ni at 2.25", "distance_beyond_the_edge's_row_A": 0.68, "height_over_the_edge's_row_A": 1.73, "most_displaced_atom_of_the_slab": "Ni, by 0.05 Å", "adatom's_Bader_charge_e": 0.04, "adatom's_Hirshfeld_moment_muB_along_the_top_layer's": 0.97, "change_in_the_work_function_eV": -0.3, "adatom's_rough_share_of_the_motion_along_the_path": 0.98, "atoms_around_the_adatom_A": "Ni 0.00 0.00 0.00; Ni 1.30 -0.39 -1.79; Ni -1.30 -0.39 -1.79; Ni 0.00 1.17 -3.18; Ni -1.26 -2.85 -2.16; Ni 1.26 -2.85 -2.16; Ni 0.00 -1.35 -3.67"}, "saddle of the descent by exchange": {"energy_over_the_terrace_site_eV": 0.826, "nearest_neighbours_A": "1 Ni at 2.24, 1 Ni at 2.27, 1 Ni at 2.33, 1 Ni at 2.55", "distance_beyond_the_edge's_row_A": -0.84, "height_over_the_edge's_row_A": 1.08, "most_displaced_atom_of_the_slab": "Ni, by 1.15 Å, with its neighbours 1 Ni at 2.27, 1 Ni at 2.32, 1 Ni at 2.35, 1 Ni at 2.58 Å", "adatom's_Bader_charge_e": -0.01, "adatom's_Hirshfeld_moment_muB_along_the_top_layer's": 0.85, "change_in_the_work_function_eV": -0.07, "adatom's_rough_share_of_the_motion_along_the_path": 0.49, "atoms_around_the_adatom_A": "Ni 0.00 0.00 0.00; Ni -0.81 -1.64 -1.29; Ni -0.77 2.07 -0.53; Ni 1.85 1.09 -0.90; Ni 1.74 -1.42 -1.21; Ni 0.49 0.06 -2.69; Ni -1.96 0.05 -2.74; Ni -3.11 1.06 -0.90; Ni 0.57 2.57 -2.39; Ni -3.26 -1.44 -1.27; Ni 0.53 -2.44 -3.16; Ni -1.99 2.58 -2.44; Ni 3.04 0.06 -2.77"}, "site at the step's foot": {"energy_over_the_terrace_site_eV": -0.352, "nearest_neighbours_A": "2 Ni at 2.36, 2 Ni at 2.44, 1 Ni at 2.46", "distance_beyond_the_edge's_row_A": 2.5, "height_over_the_edge's_row_A": -0.05, "most_displaced_atom_of_the_slab": "Ni, by 0.05 Å", "adatom's_Bader_charge_e": 0.03, "adatom's_Hirshfeld_moment_muB_along_the_top_layer's": 0.86, "change_in_the_work_function_eV": -0.08, "atoms_around_the_adatom_A": "Ni 0.00 0.00 0.00; Ni 1.29 -0.92 -1.76; Ni -1.29 -0.91 -1.76; Ni 1.26 1.57 -1.38; Ni -1.26 1.57 -1.38; Ni 0.00 -2.44 -0.33; Ni 0.00 0.59 -3.32; Ni 2.51 -2.46 -0.32; Ni -2.52 -2.47 -0.32; Ni 0.00 -1.88 -3.74"}, "saddle along the step's foot": {"energy_over_the_terrace_site_eV": 0.052, "nearest_neighbours_A": "1 Ni at 2.26, 1 Ni at 2.46, 2 Ni at 2.48", "distance_beyond_the_edge's_row_A": 2.2, "height_over_the_edge's_row_A": 0.27, "most_displaced_atom_of_the_slab": "Ni, by 0.18 Å", "adatom's_Bader_charge_e": 0.05, "adatom's_Hirshfeld_moment_muB_along_the_top_layer's": 0.87, "change_in_the_work_function_eV": -0.09, "adatom's_rough_share_of_the_motion_along_the_path": 0.89, "atoms_around_the_adatom_A": "Ni 0.00 0.00 0.00; Ni -0.02 -0.61 -2.17; Ni 1.22 -2.06 -0.58; Ni -1.25 -2.05 -0.58; Ni -0.02 1.86 -1.65; Ni 2.49 -0.53 -1.99; Ni -2.53 -0.54 -1.99; Ni 2.48 1.92 -1.68; Ni -2.52 1.92 -1.68; Ni 1.25 0.94 -3.60; Ni -1.29 0.94 -3.60; Ni -0.02 -3.09 -2.46"}}, "clean_surface": {"work_function_eV": {"RPBE": 4.63, "r²SCAN+rVV10": 4.88}, "largest_Hirshfeld_moment_of_an_atom_muB": {"RPBE": 0.78, "r²SCAN+rVV10": 0.92}}, "free_atom": {"moment_muB": {"RPBE": 2.0, "r²SCAN+rVV10": 2.0}}, "run_times": ["r²SCAN+rVV10 relaxation of a bulk metal in the DFT code (1 atoms): 9 s on 8 vCPUs (AMD EPYC).", "r²SCAN+rVV10 relaxation of a clean slab (80 atoms): 1,338 s on 16 vCPUs (Intel Xeon).", "RPBE relaxation of a bulk metal in the DFT code (1 atoms): 8 s on 8 vCPUs (AMD EPYC).", "RPBE relaxation of a clean slab, 2 runs (80 atoms): 109 to 387 s each on 16 vCPUs (Intel Xeon 6975P-C).", "search for sites and paths on the learned potential PET-OMat-S v1.0.0 (81 atoms): 208 s on 8 vCPUs (AMD EPYC).", "RPBE single points that steer the search in the DFT code, 6 runs (81 atoms): 147 to 349 s each on 16 vCPUs (AMD EPYC, AMD EPYC 9755, Intel Xeon, Intel Xeon 6975P-C).", "search for sites and paths on the learned potential PET-OMat-S v1.0.0, corrected to the DFT points so far, 4 runs (81 atoms): 128 to 315 s each on 8 vCPUs (AMD EPYC).", "RPBE points that settle a minimum, and its search for lower states, in the DFT code, 3 runs (81 atoms): 306 to 1,058 s each on 16 vCPUs (Intel Xeon).", "RPBE points that settle a saddle, and its search for lower states, in the DFT code, 5 runs (81 atoms): 416 to 3,073 s each on 16 vCPUs (Intel Xeon).", "RPBE single point of a clean slab, with the search for lower states, in the DFT code (80 atoms): 491 s on 16 vCPUs (AMD EPYC 9755).", "RPBE states of a free atom in the DFT code (1 atoms): 18 s on 8 vCPUs (AMD EPYC).", "RPBE single points for the adatom's vibrations in the DFT code, 6 runs (81 atoms): 442 to 615 s each on 16 vCPUs (AMD EPYC, Intel Xeon).", "r²SCAN+rVV10 single point of a clean slab, with the search for lower states, in the DFT code (80 atoms): 1,713 s on 16 vCPUs (Intel Xeon).", "r²SCAN+rVV10 states of a free atom in the DFT code (1 atoms): 150 s on 8 vCPUs (AMD EPYC).", "r²SCAN+rVV10 points that settle a minimum, and its search for lower states, in the DFT code, 3 runs (81 atoms): 851 to 1,869 s each on 16 vCPUs (AMD EPYC, Intel Xeon).", "r²SCAN+rVV10 points that settle a saddle, and its search for lower states, in the DFT code, 4 runs (81 atoms): 1,133 to 4,922 s each on 16 vCPUs (Intel Xeon)."]}